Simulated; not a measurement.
{"formula": "HfS2", "space_group": "Fd-3m", "property": "dielectric response", "method": {"name": "r²SCAN perturbation theory, at 0 K", "program": "dft", "known_error": "In our tests against measurements, in r²SCAN, electronic permittivities over 5, in transition metals' compounds, were typically 16% too high (12 crystals), and static ones from 20 to 40 were 16% off (20, mostly measured at room temperature)."}, "notes": ["In our tests on crystals that have gaps under 1.5 eV and no Pb or Bi, the electronic permittivity was up to 40% off.", "The indices and the reflectance, at normal incidence, hold well below the gap and above the vibrations, and the polarisability is by Clausius and Mossotti's relation.", "Tensors have x along a and y in the plane of a and b, and a Born tensor is that of the atom at its site's listed position, with a row for each direction of the field.", "The listed frequencies are harmonic, at Γ and transverse, with each degenerate set given once. Stability away from Γ wasn't calculated.", "The values leave out spin–orbit coupling."], "caution": "Some of these results are doubtful; see the notes after them.", "structure": {"origin_choice": 2, "cell": {"a": 10.359}, "sites": [["Hf", "16c", 0, 0, 0], ["S", "32e", 0.246, 0.246, 0.246]], "relaxed_in": "r²SCAN", "starting_structure": "a calculated one from the Alexandria database"}, "values": {"static_permittivity": 34.4, "electronic_permittivity": 7.38, "ionic_permittivity": 27.0, "refractive_index": 2.72, "principal_refractive_indices": [2.717, 2.717, 2.717], "birefringence": 0.0, "reflectance_below_the_gap": 0.213, "electronic_polarisability_Å3_per_formula_unit": 11.3, "static_permittivity_tensor": [[34.4, 0, 0], [0, 34.4, 0], [0, 0, 34.4]], "electronic_permittivity_tensor": [[7.38, 0, 0], [0, 7.38, 0], [0, 0, 7.38]], "born_charges_e": [{"site": "Hf", "mean": 5.09, "tensor": [[5.09, 1.91, 1.91], [1.91, 5.09, 1.91], [1.91, 1.91, 5.09]]}, {"site": "S", "mean": -2.55, "tensor": [[-2.55, 0.73, 0.73], [0.73, -2.55, 0.73], [0.73, 0.73, -2.55]]}], "infrared_active_frequencies_cm-1": [104, 177, 302], "permittivity_that_each_adds": [19.0, 7.83, 0.18], "other_optical_frequencies_cm-1": [52, 85, 184, 200, 241, 262, 279, 279, 318, 335, 335], "highest_polar_longitudinal_frequency_cm-1": 318}, "measured": ["Measured on HfS2 (CdI2 type, P-3m1): electronic permittivity 6.2 (in the basal plane, 298 K, infrared reflectance).", "Measured on HfS2 (P-3m1): electronic permittivity 6.2 (in the basal plane).", "Measured on HfS2 (P-3m1): electronic permittivity 6.3 (in the basal plane, FTIR micro-reflectance).", "Measured on HfS2 (P-3m1): highest zone-centre phonon 338 cm⁻¹ (Raman at room temperature).", "Measured on HfS2 (1T, P-3m1): highest zone-centre phonon 337.4 cm⁻¹ (single crystal, 300 K, Raman scattering).", "Measured on HfS2 (1T, P-3m1): highest zone-centre phonon 340.2 cm⁻¹ (300 K, Raman scattering).", "Measured on HfS2 (P-3m1): refractive index 2.49.", "Measured on HfS2 (CdI2 type, P-3m1): static permittivity 23.1 (in the basal plane, 298 K, from oscillator fit to reflectance, infrared reflectance).", "Measured on HfS2 (CdI2 type, P-3m1): static permittivity 23.1 (in the basal plane, 298 K, infrared reflectance).", "Measured on HfS2 (CdI2 type, P-3m1): static permittivity 20.5 (in the basal plane, 298 K, from oscillator fit to reflectance, infrared reflectance)."], "ground_state": {"method": "r²SCAN", "program": "dft", "energy_above_hull_meV_per_atom": 9, "magnetic_order": "none"}, "notes_on_the_results": {"notes": ["The k-mesh may be coarse for the vibrations. It wasn't refined further, since a small error in their forces would change the static permittivity by under 4%.", "The least direct gap is only 0.95 eV in r²SCAN, whose gaps are usually too narrow, so the electronic permittivity and the figures that follow from it may be too large. In our tests r²SCAN's ε∞ was 7% above measurement in GaAs, but 29% in Cu₂O, whose band edge has d states.", "Of the 27.0 that the ions add to the mean permittivity, 19.0 comes from the vibration at 104 cm⁻¹ (kinetic energy 80% Hf and 20% S) and 7.83 from that at 177 cm⁻¹ (77% S and 23% Hf). The polar vibrations' mean frequency, weighted by what each adds and taken over inverse squares, is 116 cm⁻¹.", "The lowest optical vibration's kinetic energy is 92% Hf, and the highest one's 100% S.", "The structure's symmetry forbids piezoelectricity.", "The remaining notes are on the crystal's structure and ground state.", "The crystal lies 9 meV per atom above another structure of this formula, one from the Materials Project in space group P-3m1.", "At its size, the gap in r²SCAN is typically 20 to 40% too narrow, by our tests, and can be under half the real one."]}, "run_times": {"this_property": ["r²SCAN DFPT Γ-point phonons, permittivity and Born charges with their ground state (12 atoms, 5×5×5 k-mesh, further k-points of its own for the field's response): 56 s on 16 vCPUs (AMD EPYC)."]}}